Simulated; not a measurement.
{"material": "amorphous As₂₆In₁₂Te₆₂", "family": "selector and phase-change alloys", "design": {"base": "Te", "second": "As", "second_percent": 26, "third": "In", "third_percent": 12, "fourth": null, "fourth_percent": 0}, "nominal_atomic_percent": {"As": 26.0, "In": 12.0, "Te": 62.0}, "method": "One cell of this glass, which learned potentials quenched from the melt and DFT then relaxed. One cell's values scatter about the glass's. The melts were cooled under a load, which was chosen to bring six trial glasses near their measured densities. So fast a quench leaves more disorder than a real glass has, and the composition may really crystallise or unmix. VASP then calculated the cells in r²SCAN+rVV10 at one k-point, without spin. A learned potential proposes how the ions follow a strain or a field, and directions in which it slides are pinned. That can leave one cell's modulus a fifth too high. The moduli are Voigt's averages, an upper bound. Neighbours are counted within 0.4 Å of the sum of their covalent radii but not across four-membered rings, and their means are over the atoms. The mean bond length averages each kind of bond's median. The formation energy is from the elements' crystals and molecules, with no correction. The electrons' responses are plain r²SCAN's. The spectrum is of independent electrons on a finer mesh, with the empty bands raised by HSE06's shift. Tauc's line is fitted where α is 100,000 to 400,000 per cm. The index is at 1550 nm, from that spectrum alone. The index leaves out the defects' absorption, below the Tauc gap or under 0.25 eV in r²SCAN. A nearly gapless cell's index can be a fifth from the others'.", "check_against_measurements": {"summary": "Against measurements on chalcogenide films and glasses, this method's mean error, and its root-mean-square error in a change, were: density 3% low and 4% (32 cases, and 1 with no value); Young's modulus 14% low and 20% (32 cases); index 7% high and 11% (18 cases); dielectric constant κ 4% high and 24% (8 cases, and 2 with no value); Tauc gap 22% low and 29% (27 cases). Over amorphous materials of all sorts, they were 1% high and 2% for 50 bond lengths, and 1% high and 13% for 53 coordination numbers. Between like materials the Tauc gap did no better than predicting no change. There were too few cases to judge dielectric constant κ. No formation energy or thermal conductivity was compared.", "properties": {"density": {"bar": "met", "least_change_taken_as_resolved": "10%"}, "Young's modulus": {"bar": "missed, with an error in a change of 20%, against a bar of 13% and 44% for predicting no change", "least_change_taken_as_resolved": "22%"}, "refractive index": {"bar": "missed, with an error in a change of 11%, against a bar of 3.5% and 22% for predicting no change", "least_change_taken_as_resolved": "13%"}, "mean bond length": {"bar": "missed, with an error in a change of 2.7% among films, against a bar of 2% and 22% for predicting no change", "least_change_taken_as_resolved": "4%"}, "mean coordination number": {"bar": "missed, with an error in a change of 13% (15% among films), against a bar of 10% and 69% for predicting no change", "least_change_taken_as_resolved": "17%"}}, "failed": {"Tauc gap, between like materials": "an error in a change of 29%, against a bar of 9% and 24% for predicting no change"}}, "atoms_in_the_cell": {"As": 26, "In": 12, "Te": 62}, "density_g_per_cm3": 5.528, "youngs_modulus_gpa": 20.859, "mean_coordination": 2.74, "mean_bond_length_angstrom": 2.751, "formation_energy_ev_per_atom": -0.01, "refractive_index": 4.415, "tauc_gap_ev": 0.624, "bulk_modulus_gpa": 17.699, "shear_modulus_gpa": 8.001, "hse06_gap_between_levels_at_gamma_ev": 0.31, "failures": ["It gave no response to a field. Its gap in r²SCAN is under 0.25 eV, which is too narrow for a finite field."], "structure_from_the_learned_potential": {"cubic_cell_side_angstrom": 14.834, "positions_angstrom": {"As": [[13.755, 2.094, 12.358], [3.613, 4.592, 3.491], [1.697, 11.112, 1.979], [2.483, 14.402, 5.779], [1.403, 12.15, 5.65], [2.831, 5.197, 5.755], [10.828, 0.86, 14.147], [1.12, 10.884, 10.788], [3.599, 12.511, 2.726], [9.746, 5.116, 5.587], [4.886, 11.725, 13.045], [10.703, 7.971, 14.237], [0.367, 1.674, 10.428], [3.582, 11.253, 4.886], [11.036, 13.51, 0.623], [14.778, 4.147, 13.268], [0.092, 12.219, 3.463], [11.625, 6.606, 4.879], [5.615, 1.844, 2.497], [2.644, 2.361, 11.096], [11.555, 1.696, 7.028], [1.22, 10.991, 13.278], [1.762, 4.645, 11.654], [11.772, 10.942, 12.817], [14.545, 0.807, 14.32], [2.221, 9.483, 3.775]], "In": [[9.247, 0.716, 3.694], [13.132, 10.121, 6.298], [9.5, 12.664, 7.014], [9.622, 9.567, 4.332], [7.282, 3.207, 13.514], [2.329, 7.212, 0.377], [5.598, 2.55, 7.762], [6.866, 13.509, 0.878], [5.222, 8.897, 9.943], [12.707, 13.132, 9.657], [6.782, 6.34, 5.887], [8.834, 5.208, 1.877]], "Te": [[6.349, 4.812, 0.761], [11.419, 9.927, 2.243], [10.82, 5.373, 14.7], [3.175, 7.319, 8.921], [7.864, 7.482, 3.465], [9.19, 11.536, 0.565], [14.483, 4.152, 9.416], [1.021, 4.451, 2.566], [12.64, 2.077, 0.78], [7.752, 6.787, 8.46], [9.871, 3.466, 12.368], [3.152, 9.172, 13.34], [0.571, 13.599, 10.227], [1.374, 7.927, 11.213], [1.625, 2.595, 0.062], [7.488, 4.004, 9.376], [3.961, 7.926, 2.545], [0.75, 1.458, 6.498], [10.853, 8.433, 6.68], [13.247, 12.426, 14.553], [7.021, 13.363, 12.681], [2.98, 3.185, 8.607], [0.636, 9.334, 7.499], [9.052, 1.196, 10.623], [13.901, 1.039, 4.288], [12.334, 12.794, 6.824], [9.123, 0.707, 6.662], [4.134, 7.469, 6.108], [13.326, 8.093, 13.438], [10.817, 4.11, 7.778], [3.366, 13.904, 8.197], [3.404, 1.998, 3.908], [6.235, 1.084, 11.843], [12.986, 5.553, 11.406], [13.228, 10.379, 10.631], [6.33, 7.283, 11.967], [3.448, 5.015, 13.785], [11.448, 13.853, 3.17], [0.879, 14.654, 2.647], [10.374, 3.472, 3.616], [6.944, 9.611, 7.793], [7.954, 11.664, 4.939], [10.193, 8.198, 11.663], [4.21, 11.487, 10.501], [5.529, 4.519, 11.322], [8.754, 11.251, 9.353], [11.874, 1.209, 9.567], [8.669, 1.251, 0.708], [4.743, 0.622, 0.387], [14.461, 6.748, 0.8], [10.525, 12.93, 11.511], [7.887, 9.762, 12.449], [7.708, 8.857, 0.212], [6.011, 14.628, 7.794], [0.703, 6.453, 4.705], [13.415, 5.221, 6.177], [14.198, 7.416, 9.184], [5.45, 11.113, 1.577], [2.697, 13.146, 13.689], [6.614, 14.502, 3.7], [6.263, 3.706, 5.253], [13.715, 9.302, 3.663]]}}, "structure_relaxed_by_dft": {"cubic_cell_side_angstrom": 15.001, "positions_angstrom": {"As": [[13.964, 1.986, 12.267], [3.441, 4.888, 3.343], [1.645, 11.28, 1.877], [2.56, 14.739, 5.561], [1.48, 12.479, 5.555], [2.872, 5.413, 5.754], [10.905, 1.475, 13.821], [1.231, 11.145, 10.841], [3.533, 12.782, 2.474], [9.892, 5.021, 5.563], [4.669, 11.971, 13.292], [10.697, 7.818, 14.58], [0.432, 1.658, 10.307], [3.662, 11.63, 4.718], [11.036, 13.889, 0.583], [14.958, 4.055, 13.242], [0.115, 12.516, 3.386], [11.866, 6.495, 4.944], [5.933, 2.124, 2.529], [2.675, 2.43, 11.046], [11.726, 1.484, 7.005], [1.103, 11.245, 13.328], [1.6, 4.638, 11.515], [11.548, 11.141, 12.933], [14.722, 0.749, 14.299], [2.265, 9.796, 3.788]], "In": [[9.412, 0.509, 4.037], [13.375, 10.007, 6.27], [9.726, 12.49, 7.213], [9.669, 9.384, 4.48], [6.626, 2.905, 13.891], [2.478, 7.428, 0.522], [5.796, 2.466, 8.035], [6.968, 13.905, 0.744], [5.094, 9.277, 10.141], [12.912, 13.096, 9.845], [6.712, 6.215, 6.11], [8.841, 4.443, 1.769]], "Te": [[6.199, 4.958, 0.92], [11.446, 9.715, 2.299], [11.094, 5.24, 0.14], [3.352, 7.208, 9.347], [8.179, 7.053, 3.782], [9.19, 12.053, 0.726], [14.688, 4.147, 9.639], [0.882, 4.594, 2.804], [12.789, 2.017, 0.607], [7.696, 6.911, 8.658], [10.245, 3.715, 12.583], [3.061, 9.438, 13.535], [0.62, 13.702, 10.353], [1.387, 7.971, 11.242], [1.578, 2.65, 14.776], [7.468, 3.95, 9.866], [4.107, 8.216, 2.725], [0.874, 1.639, 6.345], [11.099, 8.31, 6.772], [13.106, 12.537, 14.585], [6.881, 13.59, 12.711], [3.166, 3.262, 8.576], [0.748, 8.904, 7.324], [9.692, 1.503, 10.539], [13.939, 0.936, 4.406], [12.574, 12.666, 6.965], [9.281, 0.404, 6.953], [4.223, 7.635, 6.094], [14.029, 8.481, 13.548], [11.099, 3.925, 7.766], [3.382, 14.153, 8.008], [3.602, 2.315, 3.742], [6.628, 1.089, 11.599], [12.761, 6.444, 11.967], [13.124, 10.442, 10.958], [6.147, 7.911, 12.378], [3.52, 5.208, 14.13], [11.563, 13.86, 3.165], [0.74, 14.966, 2.563], [10.608, 3.225, 3.763], [6.967, 9.612, 8.036], [8.189, 11.66, 5.052], [10.24, 7.611, 11.937], [3.913, 11.843, 10.594], [5.447, 4.653, 11.741], [8.86, 11.35, 9.662], [12.332, 1.07, 9.527], [8.88, 1.555, 0.524], [4.893, 0.989, 0.354], [14.738, 6.901, 0.765], [10.461, 13.159, 11.541], [7.828, 10.033, 13.296], [8.3, 8.421, 0.494], [6.094, 14.673, 7.837], [0.654, 6.644, 4.904], [13.566, 5.114, 6.389], [14.303, 7.49, 9.305], [5.434, 11.478, 1.258], [2.565, 13.418, 13.901], [6.715, 14.742, 3.608], [6.752, 3.504, 5.591], [13.869, 9.378, 3.572]]}}, "run_times": ["melt and quench on a learned NEP in LAMMPS, and an anneal on PET-MAD-S 1.6, 6 runs (100 atoms): 973 to 1,178 s each on 4 vCPUs (AMD EPYC, Intel Xeon).", "r²SCAN+rVV10 relaxation in VASP, 6 runs (100 atoms): 904 to 1,643 s each on 16 vCPUs (AMD EPYC, Intel Xeon).", "r²SCAN response to a field in VASP, 2 runs (100 atoms): 2,010 to 3,789 s each on 16 vCPUs (Intel Xeon).", "r²SCAN+rVV10 force constants in VASP, 2 runs (100 atoms): 1,011 to 1,181 s each on 16 vCPUs (AMD EPYC).", "r²SCAN+rVV10 elastic constants in VASP, 6 runs (100 atoms): 781 to 1,259 s each on 16 vCPUs (AMD EPYC, Intel Xeon).", "HSE06 levels in VASP, 4 runs (100 atoms): 164 to 281 s each on 16 vCPUs (AMD EPYC, Intel Xeon).", "r²SCAN optical spectrum in VASP, 4 runs (100 atoms): 633 to 786 s each on 16 vCPUs (AMD EPYC, Intel Xeon).", "r²SCAN response to a field in VASP, with no result, 2 runs: 69 to 140 s each on 16 vCPUs (AMD EPYC, Intel Xeon)."]}